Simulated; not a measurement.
{"fragment": "SiHI2", "formula": "SiHI2", "covered_by": "CH2CHCH2*, 6 in the cell, or 3.8 a nm²", "face": "PtSi(011)", "about": "Part of a network of reactions for the thermal atomic layer deposition of PtSi on itself. The slab was cut from the crystal at rev-vdW-DF2's lattice (a = 5.657, b = 3.626, c = 5.967 Å), and is 8.2 Å thick, with its lowest 50% of atoms held and Si outermost. In rev-vdW-DF2 it had the lowest surface energy of 37 endings of 9 low-index faces that aren't polar, each in its smallest cell, at chemical potentials midway between those of the film's equilibria with its two neighbouring solids. In rev-vdW-DF2's tests of this slab with Cl, CO and an adatom, a finer k-mesh than the energies' moved an energy of adsorption by up to 0.02 eV (1.4%), and more held layers by 0.11 eV (9.7%), where the percentages are of those energies' mean size.", "method": "Plane-wave PAW DFT in our DFT code. rev-vdW-DF2 made the structures and vibrations, from starts that learned potentials proposed, and r²SCAN+rVV10, optB88-vdW and RPBE are single points on those structures. optB88-vdW is close kin to rev-vdW-DF2, so their agreement shows little. RPBE has no dispersion, so it binds large fragments too weakly, to the slab and to each other. A star marks what is adsorbed. Energies are electronic, with no zero-point energy unless they say so. PET-MAD ran with D3 dispersion. The slab is Pt48Si48, with its lowest 48 atoms held, in a cell of 1.58 nm² by 25 Å, with a dipole correction. Its k-mesh is 2×2 shifted for structures and 2×2 shifted for energies, which are extrapolated from a Gaussian smearing of 0.2 eV. Each energy had a search for lower electronic states. rev-vdW-DF2's also tested for a magnet, and the other methods have spin only where it found one. In a bond or a structure the slab's atoms are marked (s) and the layer's (l), and z is from the slab's highest atom under the layer alone. Atoms count as bonded within 1.22 times the sum of their covalent radii plus 0.1 Å, and hollows of different stacking aren't told apart. Wavenumbers are with the slab held still, so by the reduced mass the stretch of a bond to one of its atoms is too low, by up to about half where that atom is much the lighter. The layer is held still too, so the stretch of a heavy atom's bond to one of its light atoms can be several times too low. The layer's copies are spectators, and whatever the equation names is added to them. Every structure has that same count, which stay whole on the slab but are arranged anew, and its energy is taken against the layer alone, as its own search arranged it, which needn't be the lowest way. What is added can squeeze the spectators into the rest of a small cell, which can cost more than on a wide face at this coverage. Only a metal atom that is added, bare or in a complex, may bond to spectators, and not if one of its ligands is their like. Any other bond to one counts as another species, and so as another step. Whether such a layer would form, or last at a process's temperature, isn't tested here.", "the_layer_alone_in_rev-vdW-DF2": {"copies_by_their_bonds": {"C to 1 Si": 4, "C to 1 Pt; C to 1 Si (×2)": 2}}, "known_errors": ["Against 9 binding energies of H, O and small molecules on Ru, Rh and Ir, derived from measurements, the mean absolute error was 0.33 eV (29% of the mean size) in rev-vdW-DF2, 0.49 (43%) in r²SCAN+rVV10, 0.33 (29%) in optB88-vdW and 0.29 (25%) in RPBE. In rev-vdW-DF2, all of them were too strong. RPBE's error is mostly that of NH₃ and two alkanes, which it binds too weakly or not at all. In rev-vdW-DF2, 7 differences between them of over 0.2 eV (0.61 on average) were 25% off, and 100% had the right sign. So rev-vdW-DF2 missed our pass mark (0.2 eV and 25%, with differences under 50% off and 85% right in sign). Trends between faces are barely tested. No measured case had a halogen, a precursor or a large ligand, or was on Mo or a compound.", "That check is of clean faces. Among spectators only two values were checked, water's binding among O on Ru and CO's barrier to burning among O on Rh (with 0.44 of a layer, against the measured 0.5), and the mean absolute error was 0.18 eV (20% of the mean size) in rev-vdW-DF2, 0.33 (37%) in r²SCAN+rVV10, 0.18 (21%) in optB88-vdW and 0.27 (30%) in RPBE. These are too few for a pass.", "A lower arrangement may exist. A fragment that is no step's reactant has seldom had such a start.", "Of 161 random states and tops on covered faces, a search twice as long from another seed found one lower by over 0.1 eV for 29 (18%), by 1.12 eV at most, and only a higher one for 25. It found one for 1 of the 2 that had none.", "In 14 random cases with no spin in the narrower cells, VASP's r²SCAN+rVV10 gave the saddles' heights over their two ends within 0.008 eV of this program's on average (1.0% of their mean size), and 0.04 eV at worst."], "search": "The learned potential PET-MAD relaxed 56 starts, and then 48 changes to the lowest. Some were set aside, as it bonded to a spectator (4 starts); it broke up (2 starts). Another learned potential relaxed the lowest again. DFT relaxed 4 of the proposed structures.", "reaction": "2 HI(g) + SiH4(g) → SiHI2* + 2.5 H2(g)", "its_energy_eV": {"covered": {"rev-vdW-DF2": -2.17, "r²SCAN+rVV10": -2.29, "optB88-vdW": -2.47, "RPBE": -1.05, "range": "1.42 eV, 71% of their mean size (0.30 eV without RPBE)", "signs": "agree"}, "clean": {"rev-vdW-DF2": -2.64, "r²SCAN+rVV10": -2.86, "optB88-vdW": -2.72, "RPBE": -1.85}}, "rise_from_the_clean_face_eV": {"rev-vdW-DF2": 0.47, "r²SCAN+rVV10": 0.57, "optB88-vdW": 0.25, "RPBE": 0.8, "range": "0.55 eV, 105% of their mean size (0.32 eV without RPBE)", "signs": "agree"}, "in_rev-vdW-DF2": {"bonded": "Si to 1 Si", "bonded_on_the_clean_face": "Si to 1 Si", "bonds_to_the_slab_Å": {"Si2–Si(s)": [2.37]}, "own_bonds_Å": {"I1–Si2": 2.5, "Si2–H3": 1.49, "Si2–I4": 2.49}, "bader_charge_e": -0.16, "bader_charges_e": {"I1": -0.46, "Si2": 1.38, "H3": -0.61, "I4": -0.47}, "work_function_eV": {"the_layer_alone": 4.15, "with_it": 4.49}, "wavenumbers_cm-1": "23 35 41 50 55 94 237 338 347 639 673 2141", "to_the_nearest_spectators_Å": ["H3–H(l) 2.68", "I1–H(l) 2.94", "I1–H(l) 2.97"], "structure_Å": "I1 0.00 0.00 3.79; Si2 -1.71 0.90 2.20; H3 -2.96 0.15 2.53; I4 -2.22 3.25 2.85; Si(s) -1.00 0.66 -0.05; H(l) -5.57 0.53 2.01; H(l) 0.76 2.24 2.04; H(l) -0.98 -2.17 2.02"}, "run_times": ["a search for a fragment's layers with the learned potential PET-MAD (208 atoms): 12,442 s on 16 vCPUs (AMD EPYC).", "anneals by molecular dynamics, and relaxations with a learned potential, and not DFT (144 atoms): 141 s on one shared H100.", "relaxations with a learned potential, and not DFT, 2 runs (144 to 148 atoms): 2 s each on one shared H100.", "rev-vdW-DF2 relaxation of a slab in our DFT code, 8 runs (144 to 148 atoms): 208 to 776 s each on 16 vCPUs (AMD EPYC).", "rev-vdW-DF2 single point on a slab in our DFT code, with a search for lower electronic states, 4 runs (144 to 148 atoms): 60 to 573 s each on 16 vCPUs (AMD EPYC).", "a search for a fragment's poses with the learned potential PET-MAD (100 atoms): 682 s on 16 vCPUs (AMD EPYC).", "a search for a fragment's poses among spectators with the learned potential PET-MAD (148 atoms): 1,879 s on 16 vCPUs (AMD EPYC).", "r²SCAN+rVV10 single point on a slab in our DFT code, with a search for lower electronic states, 2 runs (144 to 148 atoms): 254 to 285 s each on 16 vCPUs (AMD EPYC).", "optB88-vdW single point on a slab in our DFT code, with a search for lower electronic states, 2 runs (144 to 148 atoms): 73 to 77 s each on 16 vCPUs (AMD EPYC).", "RPBE single point on a slab in our DFT code, with a search for lower electronic states, 2 runs (144 to 148 atoms): 45 to 58 s each on 16 vCPUs (AMD EPYC).", "rev-vdW-DF2 force constants of an adsorbate by finite differences in our DFT code (148 atoms): 746 s on 16 vCPUs (AMD EPYC)."]}